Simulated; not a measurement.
{"formula": "MgRu2O6", "space_group": "P4_2/mnm", "property": "dielectric response", "method": {"name": "PBEsol+U (U = 3.5 eV on Ru) perturbation theory, at 0 K, in its magnetic order", "program": "dft", "known_error": "In our tests of PBEsol on magnetic insulators, nearly all with a U, the electronic permittivity was typically 17% above the measured one (17 crystals, whose mean errors ran from 5 to 40%), and the static one typically 15% off, mostly too high, and at worst by about 43% (19, many measured at room temperature), but no tested crystal had a moment on a 4d or 5d metal."}, "notes": ["The indices and the reflectance, at normal incidence, hold well below the gap and above the vibrations, and the polarisability is by Clausius and Mossotti's relation. A single permittivity is a mean over directions, and the single index and the reflectance follow from the mean electronic permittivity. The principal indices are listed lowest first, and the birefringence is their spread.", "Tensors have x along a and y in the plane of a and b, and a Born tensor is that of the atom at its site's listed position, with a row for each direction of the field. An element's sites are numbered in the structure's order.", "The listed frequencies are harmonic, at Γ and transverse, with each degenerate set given once. Stability away from Γ wasn't calculated.", "The remaining notes are on the crystal's structure and ground state.", "r²SCAN can choose the wrong magnetic order, or give one to a crystal that really has none."], "caution": "Some of these results are doubtful; see the notes after them.", "structure": {"cell": {"a": 4.603, "c": 9.025}, "sites": [["Mg", "2a", 0, 0, 0], ["Ru", "4e", 0, 0, 0.3291], ["O", "4f", 0.3176, 0.3176, 0], ["O", "8j", 0.2986, 0.2986, 0.3253]], "relaxed_in": "r²SCAN", "starting_structure": "a calculated one from the Open Quantum Materials Database"}, "values": {"static_permittivity": 27.3, "electronic_permittivity": 15.0, "ionic_permittivity": 12.3, "refractive_index": 3.87, "principal_refractive_indices": [3.766, 3.766, 4.069], "birefringence": 0.302, "reflectance_below_the_gap": 0.347, "electronic_polarisability_Å3_per_formula_unit": 18.7, "static_permittivity_tensor": [[25.8, 0, 0], [0, 25.8, 0], [0, 0, 30.5]], "electronic_permittivity_tensor": [[14.2, 0, 0], [0, 14.2, 0], [0, 0, 16.6]], "born_charges_e": [{"site": "Mg", "mean": 2.35, "tensor": [[2.13, 0.61, 0], [0.61, 2.13, 0], [0, 0, 2.79]]}, {"site": "Ru", "mean": 7.16, "tensor": [[6.62, 1.18, 0], [1.18, 6.62, 0], [0, 0, 8.25]]}, {"site": "O1", "mean": -2.5, "tensor": [[-1.48, -0.55, 0], [-0.55, -1.48, 0], [0, 0, -4.55]]}, {"site": "O2", "mean": -2.92, "tensor": [[-3.1, -1.85, 1.32], [-1.85, -3.1, 1.32], [1.09, 1.09, -2.54]]}], "infrared_active_frequencies_cm-1": [186, 271, 303, 331, 351, 382, 466, 468, 533, 541, 602, 746], "permittivity_that_each_adds": [0.07, 0.08, 0.2, 0.12, 3.77, 0.01, 0.01, 3.72, 0.12, 0.77, 3.35, 0.12], "other_optical_frequencies_cm-1": [112, 113, 183, 203, 260, 269, 292, 323, 327, 341, 355, 396, 403, 430, 475, 499, 503, 508, 596, 628, 635, 666, 669, 678, 771], "highest_polar_longitudinal_frequency_cm-1": 764}, "ground_state": {"method": "r²SCAN", "program": "dft", "energy_above_hull_meV_per_atom": 0, "magnetic_order": "antiferromagnetic"}, "notes_on_the_results": {"notes": ["Perturbation theory here doesn't take r²SCAN with spin, so the crystal was relaxed again in PBEsol+U, with a U of 3.5 eV on Ru. These results are for that crystal, and the structure that is given is the one from which it began. The new cell is 0.2% smaller, and its gap on the k-mesh is 0.42 eV.", "Of the 12.3 that the ions add to the mean permittivity, 3.77 comes from the vibration at 351 cm⁻¹ (kinetic energy 70% O and 28% Ru), 3.72 from that at 468 cm⁻¹ (68% O, 20% Ru and 12% Mg) and 3.35 from that at 602 cm⁻¹ (91% O). The lowest vibration that adds 0.1 or more is at 303 cm⁻¹ (50% O and 46% Mg), and adds 0.20. The polar vibrations' mean frequency, weighted by what each adds and taken over inverse squares, is 436 cm⁻¹.", "The lowest optical vibration's kinetic energy is 81% Ru and 19% O, and the highest one's 96% O.", "With so narrow a gap the electronic permittivity can be far off.", "The structure's symmetry forbids piezoelectricity.", "A separate calculation in HSE06, on the structure that is given, gave a mean electronic permittivity of 9.61. HSE06 was usually the nearer to measurement in our tests on magnets, so this record's electronic permittivity and indices may be too high by more than its known error says. But with so narrow a gap HSE06's can be far off too.", "The remaining notes are on the crystal's structure and ground state.", "Without a U, the gap in r²SCAN of a compound with moments on an open d shell can be several times too narrow.", "The ground state leaves out spin–orbit coupling, which is strong on Ru, and can change or remove the moments, and with them the order and any gap."]}, "run_times": {"this_property": ["PBEsol+U single point, 14 runs (18 atoms, spin-polarised): from 11 s (75 k-points) to 75 s (256 k-points) on 4 vCPUs, summing to 5.4 min.", "PBEsol+U search for the lowest filling of the orbitals, 2 runs (18 atoms, 18 k-points, spin-polarised, light settings): 4 s each on 4 vCPUs (AMD EPYC).", "PBEsol+U relaxation (18 atoms, 100 k-points, spin-polarised, 4 steps): 21 s on 16 vCPUs (AMD EPYC).", "PBEsol+U single point with band energies (18 atoms, 192 k-points, bands at 72 k-points, spin-polarised): 22 s on 16 vCPUs (AMD EPYC).", "PBEsol+U single point with band energies (18 atoms, 192 k-points, bands at 12 k-points, spin-polarised): 63 s on 4 vCPUs (Intel Xeon).", "PBEsol+U DFPT Γ-point phonons, permittivity and Born charges with their ground state (18 atoms, 192 k-points, 1,568-point k-mesh for the field's response in a reduced basis, spin-polarised): 17 min on 16 vCPUs (Intel Xeon).", "Together these used 5.0 vCPU-hours."]}}